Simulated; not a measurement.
{"formula": "YScCo2Al", "space_group": "Imm2", "property": "relaxed structure and formation energy", "method": {"name": "r²SCAN", "program": "dft", "known_error": "On magnetic metals in our tests, it missed measured formation enthalpies by 0.08 eV per atom and volumes by 2% on average. Its competing phases and elements may have used any of our builds. Put on one zero, their energies agreed within 0.13 meV per atom in nine of ten, but about one magnetic run in fifty ended in another state."}, "notes": ["A learned potential took the relaxation's first steps, and DFT finished it. No distortion of lower symmetry was looked for, except any that an order of spins or orbitals brings, so the crystal may be unstable against one.", "The hull is built from a list of measured and predicted phases of these elements, in the same method. Most of those were relaxed by a learned potential and then loosely by DFT, which in a few left the potential's cell as it was.", "In our tests the cohesive energies of 22 transition metals missed by 0.4 eV per atom on average, and a compound carries its elements' errors in proportion.", "The states at the Fermi level are averaged over about 0.1 eV.", "Our list of phases has no other structure of this formula, so none was compared.", "r²SCAN puts the magnetic metals Cr, Fe and Co too low in energy beside many of their compounds, so one that has been made can seem unstable, most of all where that element is among its competing phases. In our tests, the formation energies of CoSb, Co₂P, Zr₂Co, HfCo₂, FeGe, FeSi and Cr₃Si lay about 0.1 to 0.2 eV per atom above measured ones, but those of Pt's alloys with Cr or Fe (CrPt₃, FePt, FePt₃ and Fe₃Pt) lay about as far below.", "r²SCAN can give a metal moments that are too large, or that the real one lacks, and can choose the wrong order."], "structure": {"cell": {"a": 4.065, "b": 5.242, "c": 8.161}, "sites": [["Y", "2a", 0, 0, 0], ["Sc", "2a", 0, 0, 0.4122], ["Co", "4d", 0, 0.2845, 0.7091], ["Al", "2b", 0, 0.5, 0.2048]], "relaxed_in": "r²SCAN", "before_relaxation": {"source": "a calculated one from the Open Quantum Materials Database", "space_group": "Imm2", "cell": {"a": 3.976, "b": 5.328, "c": 7.987}, "sites": [["Y", "2a", 0, 0, 0], ["Sc", "2a", 0, 0, 0.4108], ["Co", "4d", 0, 0.2762, 0.7057], ["Al", "2b", 0, 0.5, 0.2016]]}}, "values": {"formation_energy_eV_per_atom": -0.297, "energy_above_hull_meV_per_atom": 60, "cohesive_energy_eV_per_atom": 4.54, "band_gap_eV": 0.0, "states_at_fermi_level_per_eV_per_atom": 0.77, "unenhanced_sommerfeld_coefficient_mJ_per_K2_per_mol_of_atoms": 1.83, "density_g_per_cm3": 5.32, "volume_Å3_per_atom": 17.39, "magnetic_order": "antiferromagnetic", "kind_of_order_is_decided_in_this_method": true, "net_moment_μB_per_formula_unit": 0.0, "dimensions_of_bonding": 3, "is_polar": true, "nearest_neighbours_Å": {"Co–Co": 2.26, "Co–Al": 2.52, "Y–Co": 2.8, "Sc–Co": 2.84}, "neighbours": {"Y": "6 Co (2 at 2.80 and 4 at 2.88 Å), 4 Al (2 at 3.11 and 2 at 3.15 Å) and 5 Sc (1 at 3.36 and 4 at 3.39 Å)", "Sc": "6 Co (2 at 2.84 and 4 at 2.86 Å), 4 Al (2 at 3.12 and 2 at 3.14 Å) and 5 Y (1 at 3.36 and 4 at 3.39 Å)", "Co": "1 Co at 2.26 Å, 2 Al at 2.52 Å, 3 Y (1 at 2.80 and 2 at 2.88 Å) and 3 Sc (1 at 2.84 and 2 at 2.86 Å)", "Al": "4 Co at 2.52 Å, 4 Y (2 at 3.11 and 2 at 3.15 Å) and 4 Sc (2 at 3.12 and 2 at 3.14 Å)"}, "lowest_mixture_of_other_formulas": [{"formula": "ScCo2", "space_group": "Fd-3m", "share_of_atoms": 0.6, "formation_energy_eV_per_atom": -0.275, "structure_is_from": "the Materials Project"}, {"formula": "YAl", "space_group": "Pbcm", "share_of_atoms": 0.4, "formation_energy_eV_per_atom": -0.479, "structure_is_by_analogy": true}], "energy_above_that_mixture_meV_per_atom": 60}, "notes_on_the_results": {"notes": ["The formation energy is relative to hcp Y (ferromagnetic in r²SCAN, unlike the real metal; the moments lower that metal by about 40 meV per Y atom), hcp Sc (ferromagnetic in r²SCAN, unlike the real metal; the moments lower that metal by about 40 meV per Sc atom), ferromagnetic fcc Co (lower in r²SCAN than its usual form) and fcc Al."]}, "run_times": {"relaxation_and_ground_state": ["The learned potential PET-OMat, first guess at the structure, which DFT may not use (5 atoms): 13 s on 4 vCPUs (AMD EPYC).", "r²SCAN single point, 5 runs: from 11 s (5 atoms, 128 k-points, spin-polarised) to 39 s (5 atoms, 1,152 k-points, spin-polarised) on 4 vCPUs (AMD EPYC), summing to 1.9 min.", "r²SCAN single point, 5 runs (10 atoms, spin-polarised): from 17 s (288 k-points, light settings) to 46 s (576 k-points) on 16 vCPUs, summing to 2.1 min.", "r²SCAN relaxation, 2 runs (spin-polarised): 18 s (5 atoms, 576 k-points, 7 steps) and 56 s (10 atoms, 245 k-points, 6 steps) on 16 vCPUs (AMD EPYC).", "r²SCAN single point, 2 runs (spin-polarised, light settings): 79 s (10 atoms, 288 k-points) and 2.1 min (5 atoms, 576 k-points) on 4 vCPUs (AMD EPYC).", "r²SCAN single point, 2 runs (10 atoms, 288 k-points, spin-polarised, light settings): 40 to 93 s each on 16 vCPUs (AMD EPYC).", "r²SCAN single point with band energies (10 atoms, 576 k-points, bands at 320 k-points, spin-polarised): 70 s on 16 vCPUs (AMD EPYC).", "Together these used 2.2 vCPU-hours."]}}